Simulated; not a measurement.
{"material": "amorphous SiO₂ on monolayer MoSe₂", "family": "amorphous insulators on monolayer channels", "design": {"channel": "MoSe2", "host": "Si", "guest": null, "share": 0.1, "nitrogen": 0}, "what": "one periodic stack of amorphous SiO₂ and monolayer MoSe₂, with two interfaces", "formula": "Mo12H8O96Se24Si46", "method": "A stack is periodic, with one perfect trigonal prismatic sheet of 12 formula units between the two faces of a film of the insulator. The film was melted and quenched alone by the learned potential PET-MAD, with every mass set to 25 u, and four hydrogens on each face, which extra anions balance (two H₂O in an oxide). Restraints kept it within 21 Å, the anions apart, and each hydrogen on an anion near its face. That potential, with D3's dispersion, laid the sheet on the film and set the stack's height. Then r²SCAN+rVV10 relaxed its atoms for up to about eight steps at Γ, and r²SCAN at one other k-point lined up the sheet and the film's middle by the potentials at their atoms. The insulator's edges are medians over 6 cells of the glass alone, which PET-MAD quenched and r²SCAN relaxed. They are from PBE0 with 1/ε∞ of exact exchange, in one snapshot of PET-MAD's zero-point and 300 K vibrations. The sheet is cut from the 2H crystal, as r²SCAN+rVV10 relaxes that. Its edges are the free sheet's in HSE06, each moved as spin–orbit coupling moves r²SCAN's. The code is our DFT code, but for the crystal, the spin–orbit shifts and the glass's ε∞, which are VASP's.", "check_against_measurements": {"summary": "This method failed its check, against 20 barriers for holes by photoemission on MoS₂ and WS₂ of one or more layers. A change of insulator was 1.31 eV off (root mean square), where 0.5 was allowed and predicting no change gives 1.28. The values were 1.0 eV off, and the worst, one each of TiO₂ and ZnO, 2.5 eV. Three changes of channel on silica were 0.95 eV off, against 0.57. Six conduction edges by internal photoemission were from 0.4 eV too low to 1.4 eV too high. These figures are from before hydrogen was tethered to the anions in the melt. The channel's gap, which the barrier for electrons subtracts, is unchecked, as are the density, the permittivity and the bonds.", "properties": {}}, "caveats": ["The barriers rest on the dipoles of the film's faces, which the potential and the assumed amount of hydrogen set, and the standard errors leave that out. The potential feels no long-range field, and nothing keeps a film unpolarised. So a stack's barriers are for the film's middle, between faces whose own can differ by 2 eV. An insulator that is grown on a sheet may meet it quite differently, and its screening of the sheet's gap isn't included.", "A stack has a gap if r²SCAN gives it over 0.3 eV at its one k-point. The others are averaged in, and the mean is unsound if they are the majority.", "By our own rule, a cell is partly crystallised if its cations' strongest Bragg peak is over half a perfect crystal's. Glassy ones have 0.15 to 0.4 of it, and some lie between.", "The hybrid's gaps of these glasses can miss those of real films by about 2 eV either way. Silica's is 9.9 eV against a measured 8.9 (Afanas'ev and Stesmans, 2000).", "The quick quench leaves defects in some films, such as molecules of water, or silicon with under four anions."], "this_stack": {"electron_barrier_ev": 1.173, "hole_barrier_ev": 6.858, "r2scan_gap_at_one_k_point_ev": 1.737}, "mean_of_all_stacks": {"electron_barrier_ev": 2.785, "hole_barrier_ev": 5.245, "percent_with_a_gap": 93.75}, "partly_crystallised": false, "strongest_bragg_peak_of_the_cations": 0.264, "closest_pair_across_without_hydrogen": {"atoms": "Se–O", "angstrom": 2.7}, "hydrogens_on_no_anion": 0, "oxygens_with_two_or_more_hydrogens": 0, "silicons_with_under_four_anions": 1, "quench_ps": 13.8, "structure_from_learned_potential": {"lattice_angstrom": [[11.46, 0.0, 0.0], [-5.73, 9.924, 0.0], [0.0, 0.0, 29.036]], "sites_fractional": [["Mo", 0.169, 0.6539, 0.0538], ["Se", 0.8366, 0.3211, 0.996], ["Se", 0.8366, 0.3216, 0.1103], ["Mo", 0.3365, 0.9877, 0.0533], ["Se", 0.0035, 0.654, 0.9959], ["Se", 0.0023, 0.6541, 0.1109], ["Mo", 0.1676, 0.1524, 0.0542], ["Se", 0.8358, 0.8201, 0.9958], ["Se", 0.835, 0.8199, 0.1098], ["Mo", 0.3352, 0.4868, 0.0536], ["Se", 0.0028, 0.1534, 0.9964], ["Se", 0.0007, 0.1529, 0.1105], ["Mo", 0.5031, 0.8219, 0.0531], ["Se", 0.1684, 0.4867, 0.9969], ["Se", 0.1685, 0.4862, 0.1107], ["Mo", 0.5019, 0.3195, 0.0534], ["Se", 0.1696, 0.9876, 0.9964], ["Se", 0.1685, 0.9853, 0.1104], ["Mo", 0.6685, 0.6543, 0.0528], ["Se", 0.3329, 0.3174, 0.9977], ["Se", 0.3359, 0.3207, 0.1108], ["Mo", 0.8356, 0.9872, 0.0531], ["Se", 0.5013, 0.6545, 0.9966], ["Se", 0.502, 0.6552, 0.1096], ["Mo", 0.6704, 0.1545, 0.0534], ["Se", 0.3352, 0.8206, 0.9963], ["Se", 0.3365, 0.8213, 0.1104], ["Mo", 0.8387, 0.4885, 0.0527], ["Se", 0.5035, 0.1543, 0.9965], ["Se", 0.5031, 0.1542, 0.1104], ["Mo", 0.0025, 0.8191, 0.0528], ["Se", 0.6701, 0.487, 0.9964], ["Se", 0.6702, 0.4872, 0.1091], ["Mo", 0.0019, 0.3195, 0.0535], ["Se", 0.6697, 0.988, 0.9961], ["Se", 0.6697, 0.9876, 0.1102], ["O", 0.1724, 0.3546, 0.7435], ["Si", 0.4235, 0.9519, 0.7138], ["O", 0.5935, 0.5957, 0.2002], ["O", 0.3086, 0.3863, 0.668], ["O", 0.9122, 0.1475, 0.472], ["O", 0.2022, 0.2168, 0.597], ["O", 0.7431, 0.9126, 0.7358], ["O", 0.1508, 0.8985, 0.5148], ["O", 0.9151, 0.2374, 0.3083], ["Si", 0.9529, 0.6553, 0.3886], ["O", 0.2582, 0.2001, 0.5069], ["Si", 0.4981, 0.8651, 0.5484], ["O", 0.8651, 0.4041, 0.6265], ["O", 0.9347, 0.3086, 0.7797], ["Si", 0.0325, 0.9341, 0.5034], ["O", 0.9307, 0.0869, 0.3788], ["O", 0.399, 0.0635, 0.7394], ["O", 0.5246, 0.0811, 0.4575], ["O", 0.7929, 0.8047, 0.8184], ["Si", 0.3351, 0.4652, 0.457], ["O", 0.8964, 0.6012, 0.9189], ["O", 0.5126, 0.3135, 0.4549], ["O", 0.9681, 0.3977, 0.4829], ["Si", 0.6957, 0.8154, 0.3204], ["O", 0.2881, 0.1283, 0.4131], ["Si", 0.8206, 0.6882, 0.7973], ["Si", 0.333, 0.3445, 0.6185], ["O", 0.0438, 0.8233, 0.2934], ["Si", 0.0191, 0.4687, 0.6489], ["Si", 0.3631, 0.1393, 0.3646], ["Si", 0.2762, 0.0825, 0.758], ["O", 0.549, 0.9278, 0.5988], ["O", 0.1186, 0.6253, 0.6382], ["Si", 0.5743, 0.2247, 0.4316], ["O", 0.3716, 0.2594, 0.3336], ["Si", 0.0159, 0.8572, 0.7205], ["O", 0.2543, 0.2949, 0.8712], ["Si", 0.7649, 0.9146, 0.7931], ["O", 0.1428, 0.4864, 0.8209], ["O", 0.707, 0.04, 0.4207], ["O", 0.5878, 0.1776, 0.6053], ["O", 0.941, 0.1772, 0.7075], ["O", 0.4178, 0.5718, 0.4175], ["O", 0.4561, 0.4779, 0.4983], ["O", 0.7064, 0.552, 0.4899], ["O", 0.0377, 0.0998, 0.2974], ["O", 0.2848, 0.9995, 0.336], ["Si", 0.2598, 0.1562, 0.8625], ["O", 0.3732, 0.4722, 0.5834], ["O", 0.2984, 0.1444, 0.8092], ["Si", 0.9006, 0.0329, 0.7293], ["Si", 0.8771, 0.2754, 0.6057], ["O", 0.4347, 0.4308, 0.7464], ["O", 0.514, 0.6819, 0.7684], ["Si", 0.9861, 0.3692, 0.8305], ["O", 0.0391, 0.3533, 0.6202], ["Si", 0.8853, 0.7139, 0.3037], ["O", 0.0977, 0.7882, 0.3791], ["Si", 0.4884, 0.2212, 0.5825], ["Si", 0.2333, 0.6121, 0.8547], ["O", 0.5299, 0.4643, 0.2805], ["Si", 0.395, 0.5556, 0.5377], ["Si", 0.5204, 0.5485, 0.7829], ["O", 0.4722, 0.4653, 0.9164], ["O", 0.1185, 0.0253, 0.8766], ["O", 0.6088, 0.9551, 0.5096], ["O", 0.0936, 0.2845, 0.531], ["O", 0.9696, 0.247, 0.8632], ["Si", 0.8963, 0.3932, 0.4342], ["O", 0.1316, 0.6604, 0.8749], ["O", 0.4883, 0.8233, 0.4361], ["O", 0.481, 0.7135, 0.5468], ["O", 0.1027, 0.0646, 0.2136], ["O", 0.0411, 0.4917, 0.2661], ["O", 0.734, 0.3274, 0.4381], ["Si", 0.9567, 0.2682, 0.5097], ["O", 0.822, 0.7934, 0.3313], ["Si", 0.4117, 0.3093, 0.2806], ["O", 0.7635, 0.9754, 0.3094], ["O", 0.0701, 0.0278, 0.4568], ["O", 0.1928, 0.8582, 0.601], ["Si", 0.6308, 0.603, 0.2538], ["O", 0.2814, 0.5249, 0.4979], ["Si", 0.2928, 0.3385, 0.7215], ["Si", 0.8682, 0.1387, 0.4185], ["O", 0.3743, 0.1614, 0.897], ["O", 0.7889, 0.6413, 0.2598], ["O", 0.446, 0.2991, 0.6196], ["Si", 0.5811, 0.976, 0.4562], ["O", 0.0266, 0.0253, 0.5453], ["Si", 0.3614, 0.4532, 0.8779], ["O", 0.3638, 0.7325, 0.829], ["O", 0.8925, 0.737, 0.7474], ["O", 0.0229, 0.4418, 0.703], ["O", 0.2362, 0.3171, 0.4373], ["Si", 0.2146, 0.1668, 0.4521], ["Si", 0.5661, 0.4164, 0.4977], ["O", 0.9142, 0.29, 0.4013], ["O", 0.364, 0.0855, 0.5611], ["Si", 0.1442, 0.1814, 0.546], ["O", 0.259, 0.184, 0.7233], ["Si", 0.2657, 0.9247, 0.5532], ["O", 0.8808, 0.6013, 0.3389], ["O", 0.2354, 0.762, 0.3069], ["O", 0.4486, 0.5101, 0.8321], ["O", 0.98, 0.97, 0.7025], ["O", 0.7763, 0.135, 0.6311], ["O", 0.9721, 0.5423, 0.4142], ["Si", 0.7775, 0.6967, 0.4632], ["Si", 0.9113, 0.0968, 0.3236], ["O", 0.6631, 0.7338, 0.4481], ["O", 0.2938, 0.5447, 0.8918], ["O", 0.9189, 0.0472, 0.7868], ["O", 0.0489, 0.793, 0.6764], ["O", 0.5642, 0.3372, 0.5429], ["O", 0.4463, 0.865, 0.7518], ["O", 0.857, 0.6897, 0.4193], ["O", 0.2731, 0.2893, 0.258], ["O", 0.3556, 0.8576, 0.5367], ["O", 0.5945, 0.7696, 0.3639], ["Si", 0.9615, 0.5939, 0.8723], ["O", 0.6299, 0.9039, 0.8157], ["Si", 0.0026, 0.3445, 0.2686], ["Si", 0.4854, 0.7946, 0.7918], ["O", 0.5182, 0.1852, 0.3795], ["Si", 0.1657, 0.7816, 0.6498], ["O", 0.1431, 0.9341, 0.7552], ["Si", 0.6141, 0.0647, 0.6298], ["Si", 0.0193, 0.3221, 0.7339], ["O", 0.0488, 0.2667, 0.2329], ["O", 0.9174, 0.6618, 0.83], ["O", 0.8529, 0.2398, 0.5513], ["O", 0.9084, 0.4393, 0.8533], ["O", 0.6686, 0.5642, 0.7872], ["O", 0.4661, 0.2238, 0.2524], ["Si", 0.5441, 0.728, 0.4157], ["O", 0.8847, 0.8049, 0.4986], ["Si", 0.1176, 0.1772, 0.2502], ["O", 0.2999, 0.8504, 0.6808], ["O", 0.5544, 0.0303, 0.6808], ["O", 0.6157, 0.7247, 0.2764], ["Si", 0.1677, 0.8432, 0.3284], ["H", 0.4012, 0.1329, 0.244], ["H", 0.1756, 0.6758, 0.2921], ["H", 0.0661, 0.9749, 0.226], ["H", 0.6212, 0.5477, 0.1796], ["H", 0.9724, 0.2613, 0.8959], ["H", 0.0452, 0.9913, 0.855], ["H", 0.5632, 0.5339, 0.9092], ["H", 0.4426, 0.2514, 0.9054]]}, "structure_after_r2scan": {"lattice_angstrom": [[11.46, 0.0, 0.0], [-5.73, 9.924, 0.0], [0.0, 0.0, 29.036]], "sites_fractional": [["Mo", 0.1623, 0.6412, 0.0573], ["Se", 0.8303, 0.3089, 0.999], ["Se", 0.8292, 0.3082, 0.1139], ["Mo", 0.3284, 0.9742, 0.0566], ["Se", 0.9978, 0.6416, 0.999], ["Se", 0.9959, 0.6406, 0.1144], ["Mo", 0.1608, 0.1392, 0.0574], ["Se", 0.8293, 0.8069, 0.9988], ["Se", 0.8274, 0.8064, 0.1136], ["Mo", 0.3281, 0.474, 0.0565], ["Se", 0.9953, 0.1406, 0.9996], ["Se", 0.9932, 0.139, 0.1137], ["Mo", 0.4953, 0.8093, 0.0563], ["Se", 0.1611, 0.4742, 0.9996], ["Se", 0.1622, 0.4736, 0.1142], ["Mo", 0.4946, 0.3071, 0.0564], ["Se", 0.1608, 0.9731, 0.9994], ["Se", 0.1614, 0.9719, 0.1141], ["Mo", 0.6613, 0.6415, 0.056], ["Se", 0.3248, 0.3041, 0.0003], ["Se", 0.3292, 0.3082, 0.1141], ["Mo", 0.8277, 0.9731, 0.0563], ["Se", 0.4942, 0.6425, 0.9993], ["Se", 0.4944, 0.6424, 0.1128], ["Mo", 0.6628, 0.142, 0.0564], ["Se", 0.3274, 0.8075, 0.9992], ["Se", 0.3294, 0.8086, 0.114], ["Mo", 0.8318, 0.4759, 0.0563], ["Se", 0.4953, 0.1409, 0.9993], ["Se", 0.4954, 0.1411, 0.1136], ["Mo", 0.9949, 0.8058, 0.0567], ["Se", 0.6639, 0.4743, 0.9993], ["Se", 0.6631, 0.4745, 0.1124], ["Mo", 0.9952, 0.3074, 0.0569], ["Se", 0.6624, 0.9752, 0.999], ["Se", 0.6621, 0.975, 0.1136], ["O", 0.1621, 0.3395, 0.7416], ["Si", 0.4258, 0.9499, 0.7121], ["O", 0.5883, 0.5776, 0.2043], ["O", 0.3162, 0.3926, 0.6692], ["O", 0.9236, 0.1564, 0.4699], ["O", 0.2068, 0.2214, 0.5979], ["O", 0.7389, 0.9022, 0.7324], ["O", 0.1566, 0.9034, 0.513], ["O", 0.9068, 0.2443, 0.3085], ["Si", 0.9545, 0.6638, 0.3908], ["O", 0.2654, 0.2056, 0.5075], ["Si", 0.5027, 0.8688, 0.547], ["O", 0.8672, 0.4029, 0.625], ["O", 0.928, 0.3003, 0.7787], ["Si", 0.0383, 0.9399, 0.5032], ["O", 0.937, 0.0984, 0.3763], ["O", 0.4005, 0.061, 0.737], ["O", 0.5316, 0.0874, 0.4588], ["O", 0.7875, 0.7928, 0.814], ["Si", 0.3405, 0.4699, 0.4569], ["O", 0.8864, 0.5972, 0.9142], ["O", 0.521, 0.3219, 0.455], ["O", 0.979, 0.4051, 0.4831], ["Si", 0.7048, 0.8219, 0.3202], ["O", 0.2988, 0.1331, 0.4152], ["Si", 0.8196, 0.679, 0.7929], ["Si", 0.3377, 0.3489, 0.6197], ["O", 0.0557, 0.8235, 0.296], ["Si", 0.0198, 0.4661, 0.6486], ["Si", 0.3723, 0.143, 0.366], ["Si", 0.2766, 0.0797, 0.7549], ["O", 0.5488, 0.9302, 0.5976], ["O", 0.1214, 0.6225, 0.6384], ["Si", 0.5823, 0.2312, 0.4328], ["O", 0.3784, 0.2615, 0.3355], ["Si", 0.0158, 0.8556, 0.7171], ["O", 0.2626, 0.3042, 0.8631], ["Si", 0.7594, 0.903, 0.7899], ["O", 0.1394, 0.4754, 0.8197], ["O", 0.7149, 0.0491, 0.4207], ["O", 0.5908, 0.1797, 0.6053], ["O", 0.9301, 0.1694, 0.7055], ["O", 0.4233, 0.5772, 0.4178], ["O", 0.4605, 0.4816, 0.4987], ["O", 0.7109, 0.5589, 0.4928], ["O", 0.0356, 0.1155, 0.292], ["O", 0.294, 0.0012, 0.3395], ["Si", 0.2436, 0.1543, 0.8567], ["O", 0.3771, 0.4754, 0.5837], ["O", 0.2981, 0.1426, 0.8053], ["Si", 0.8947, 0.0256, 0.7267], ["Si", 0.8802, 0.275, 0.6042], ["O", 0.4218, 0.418, 0.7517], ["O", 0.5074, 0.6726, 0.7654], ["Si", 0.9823, 0.3603, 0.8298], ["O", 0.0415, 0.3523, 0.6193], ["Si", 0.8955, 0.7212, 0.3044], ["O", 0.0988, 0.7976, 0.383], ["Si", 0.4906, 0.2227, 0.5829], ["Si", 0.2285, 0.6045, 0.8529], ["O", 0.5423, 0.4741, 0.2886], ["Si", 0.3981, 0.5584, 0.538], ["Si", 0.521, 0.545, 0.7832], ["O", 0.4625, 0.4537, 0.9193], ["O", 0.0872, 0.0412, 0.862], ["O", 0.6165, 0.9582, 0.5088], ["O", 0.1007, 0.289, 0.531], ["O", 0.9647, 0.2333, 0.8599], ["Si", 0.9034, 0.4017, 0.4354], ["O", 0.1255, 0.6516, 0.8717], ["O", 0.4949, 0.831, 0.4348], ["O", 0.4838, 0.7165, 0.5463], ["O", 0.1436, 0.1299, 0.2095], ["O", 0.04, 0.5132, 0.2813], ["O", 0.7413, 0.3325, 0.4414], ["Si", 0.9651, 0.2733, 0.5088], ["O", 0.8367, 0.8083, 0.3301], ["Si", 0.4145, 0.324, 0.2837], ["O", 0.7633, 0.9808, 0.3097], ["O", 0.0761, 0.0344, 0.4568], ["O", 0.194, 0.8497, 0.5975], ["Si", 0.6381, 0.6034, 0.2562], ["O", 0.2856, 0.528, 0.4979], ["Si", 0.2892, 0.3323, 0.7218], ["Si", 0.8759, 0.1485, 0.4168], ["O", 0.331, 0.1276, 0.8946], ["O", 0.7974, 0.645, 0.2614], ["O", 0.4498, 0.3024, 0.6195], ["Si", 0.5881, 0.9823, 0.4558], ["O", 0.0343, 0.0304, 0.5456], ["Si", 0.3698, 0.4573, 0.8775], ["O", 0.3563, 0.7243, 0.8252], ["O", 0.8928, 0.7333, 0.743], ["O", 0.0189, 0.435, 0.7023], ["O", 0.2428, 0.3214, 0.4373], ["Si", 0.222, 0.1717, 0.4526], ["Si", 0.5715, 0.4212, 0.4987], ["O", 0.9206, 0.3009, 0.4011], ["O", 0.3654, 0.0863, 0.562], ["Si", 0.1512, 0.1863, 0.5467], ["O", 0.2605, 0.1796, 0.7186], ["Si", 0.27, 0.9261, 0.5515], ["O", 0.8824, 0.6086, 0.3416], ["O", 0.2426, 0.7588, 0.3167], ["O", 0.4748, 0.5277, 0.8357], ["O", 0.9788, 0.9682, 0.6996], ["O", 0.7787, 0.1332, 0.6285], ["O", 0.9746, 0.5518, 0.417], ["Si", 0.7791, 0.7025, 0.4654], ["Si", 0.911, 0.1065, 0.321], ["O", 0.6639, 0.7388, 0.4512], ["O", 0.2962, 0.5444, 0.8895], ["O", 0.9123, 0.0384, 0.784], ["O", 0.0511, 0.7942, 0.6724], ["O", 0.5668, 0.3376, 0.5429], ["O", 0.4447, 0.8581, 0.7488], ["O", 0.8545, 0.694, 0.4208], ["O", 0.2784, 0.3232, 0.2677], ["O", 0.3625, 0.8637, 0.5332], ["O", 0.6071, 0.773, 0.365], ["Si", 0.9545, 0.5854, 0.8699], ["O", 0.6259, 0.8947, 0.8127], ["Si", 0.0025, 0.3673, 0.2749], ["Si", 0.4802, 0.7855, 0.7895], ["O", 0.5285, 0.1915, 0.3807], ["Si", 0.1683, 0.7803, 0.6477], ["O", 0.1441, 0.9312, 0.751], ["Si", 0.6169, 0.0657, 0.6292], ["Si", 0.0108, 0.3123, 0.7331], ["O", 0.0609, 0.3082, 0.2369], ["O", 0.9144, 0.6471, 0.8238], ["O", 0.8581, 0.2413, 0.5496], ["O", 0.9044, 0.4287, 0.8527], ["O", 0.6678, 0.5576, 0.7801], ["O", 0.4529, 0.2366, 0.2498], ["Si", 0.55, 0.7334, 0.4159], ["O", 0.8894, 0.8124, 0.4995], ["Si", 0.1294, 0.2157, 0.2502], ["O", 0.305, 0.8533, 0.6771], ["O", 0.5596, 0.0305, 0.6802], ["O", 0.6251, 0.7292, 0.2769], ["Si", 0.1753, 0.8457, 0.3325], ["H", 0.3922, 0.1848, 0.2253], ["H", 0.1813, 0.6735, 0.3014], ["H", 0.0851, 0.0984, 0.1826], ["H", 0.6215, 0.5389, 0.1816], ["H", 0.9786, 0.2429, 0.8927], ["H", 0.0231, 0.0499, 0.8427], ["H", 0.5588, 0.51, 0.9155], ["H", 0.3973, 0.2033, 0.912]]}, "definitions": "The barrier for holes is the channel's valence edge less the insulator's, and that for electrons is the insulator's conduction edge less the channel's. By our own rule, the glass's valence edge passes over one filled level for every 20 anions, which in oxides usually puts it 0.2 to 0.7 eV under the highest, and with nitrogen can put it further. Its conduction edge passes over up to as many empty levels that are spread over fewer than ten atoms.", "run_times": ["r²SCAN and HSE06 on the channel in our DFT code, 2 runs (3 to 12 atoms): 10 to 58 s each on 16 vCPUs (AMD EPYC).", "melt, quench and vibrations of the glass with PET-MAD, 6 runs (117 atoms): 2,438 to 2,602 s each on 4 vCPUs (AMD EPYC).", "r²SCAN relaxation of the glass in our DFT code, 6 runs (117 atoms): 114 to 294 s each on 16 vCPUs (AMD EPYC, Intel Xeon).", "levels of the glass in our DFT code, once with HSE06 and twice with dielectric-dependent PBE0, 6 runs (117 atoms): 205 to 374 s each on 16 vCPUs (AMD EPYC, Intel Xeon).", "melt and quench of the film with PET-MAD, 16 runs (150 atoms): 1,723 to 2,804 s each on 4 vCPUs (AMD EPYC).", "relaxation of the sheet on the film with PET-MAD and D3, 16 runs (186 atoms): 234 to 992 s each on 4 vCPUs (AMD EPYC, Intel Xeon).", "r²SCAN+rVV10 relaxation of the stack in our DFT code, 16 runs (186 atoms): 71 to 304 s each on 16 vCPUs (AMD EPYC, Intel Xeon)."]}